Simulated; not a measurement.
{"formula": "TaNi7", "space_group": "P-6m2", "property": "magnetic ground state among collinear orders", "method": {"name": "r²SCAN", "program": "dft", "known_error": "On metals of V to Ni other than oxides and halides in our tests, it told rightly whether a magnet has a net moment or is an antiferromagnet in 82 of 96, made strong magnets' net moments 14% too large on average, and gave moments to 13 of 22 that have no magnetic order. Its competing phases and elements may have used any of our builds. Put on one zero, their energies agreed within 0.13 meV per atom in nine of ten, but about one magnetic run in fifty ended in another state."}, "notes": ["The moments are spins alone, and a site's is that within a sphere whose radius is about 0.4 of its atom's shortest bond.", "A label such as Ni1 counts that element's sites, in the structure's order.", "The values with spin–orbit coupling rest on a further run, with no atom moved and the spins started along c. All the others leave it out.", "Plain r²SCAN's moments in the antiferromagnetic metals that we tested were about right where the measured ones are large, but 1 to 2 μB too high where those are about 2 μB or less. Plain r²SCAN also gives moments, small or large, to many metals that have no magnetic order."], "caution": "Some of these results are doubtful; see the notes after them.", "values": {"magnetic_order": "antiferromagnetic", "kind_of_order_is_decided_in_this_method": true, "net_moment_μB_per_formula_unit": 0.0, "site_moments_μB": {"Ni1": [0.66, -0.66], "Ni3": [0.22, -0.22]}, "with_spin_orbit": {"sizes_of_spin_moments_μB": {"Ni": {"from": 0.0, "to": 0.68}}}, "without_it_on_the_same_k_points": {"sizes_of_spin_moments_μB": {"Ni": {"from": 0.0, "to": 0.69}}}, "list_of_orders": [{"order": "the ground state's order (spins opposed in all of the Ni1–Ni1 pairs at 4.08 Å and none at 5.05 Å)", "energy_meV_per_magnetic_atom": -1.8}, {"order": "parallel spins", "energy_meV_per_magnetic_atom": 0}, {"order": "spins opposed in none of the Ni1–Ni1 pairs at 4.08 Å and 2/3 at 5.05 Å", "energy_meV_per_magnetic_atom": 5.1}, {"order": "spins opposed in all of the Ni1–Ni1 pairs at 4.08 Å and 2/3 at 5.05 Å", "energy_meV_per_magnetic_atom": 8.8}]}, "structure": {"cell": {"a": 5.044, "c": 4.087}, "sites": [["Ta", "1a", 0, 0, 0], ["Ni", "1d", "1/3", "2/3", 0.5], ["Ni", "3j", 0.4986, 0.5014, 0], ["Ni", "3k", 0.8272, 0.1728, 0.5]], "relaxed_in": "r²SCAN", "starting_structure": "a calculated one from the Alexandria database"}, "ground_state": {"method": "r²SCAN", "program": "dft", "energy_above_hull_meV_per_atom": 80}, "notes_on_the_results": {"notes": ["By their coarse meshes of k-points, the list's energies can be several meV off.", "Spins are opposed in all of the Ni1–Ni1 pairs at 4.09 Å and in none at 5.04 Å. The spins form alternating (001) layers, 4.1 Å apart.", "This is the lowest state found from five collinear starts. The list's distances and energies, per magnetic atom, are from rougher runs with fewer k-points, on the structure relaxed from parallel spins. With the two compared states relaxed and with the full k-points, this state lies 4.7 meV per magnetic atom below parallel spins. The list leaves out the state without moments, which lies at +25. The atoms that count as magnetic here are 1/7 of the Ni."]}}